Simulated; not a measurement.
{"formula": "Tl(NO3)2", "space_group": "P1", "property": "electric field gradients and quadrupole couplings", "method": {"name": "r²SCAN", "program": "dft", "known_error": "In our tests on 74 crystals, 83 quadrupole couplings of various elements lay typically 10% from the measured ones, and within 25% four times in five, though small ones can be far off."}, "notes": ["The gradients are for atoms at rest. Vzz is the tensor's principal value of largest size. A coupling is the size of eQVzz/h, for the isotope's tabulated quadrupole moment Q (Stone, IAEA, INDC(NDS)-0833, 2021). A site's number counts its element's sites in the structure's order.", "Spin–orbit coupling is left out, which can move the gradients at and beside Tl. In our tests it moved some heavy elements' by next to nothing, and Bi's in Bi₂Se₃ by over half.", "We haven't compared a gradient at Tl1 and Tl2 with measurement, so the known error doesn't cover it.", "The remaining notes are on the crystal's structure and ground state.", "The gap in r²SCAN is typically 20 to 30% too narrow, by our tests."], "caution": "Some of these results are doubtful; see the notes after them.", "structure": {"cell": {"a": 5.044, "b": 7.698, "c": 7.822, "alpha": 82.26, "beta": 68.27, "gamma": 68.85}, "sites": [["Tl", "1a", 0, 0, 0], ["Tl", "1a", 0.5113, 0.4704, 0.4539], ["N", "1a", 0.4126, 0.6595, 0.8512], ["N", "1a", 0.3638, 0.2555, 0.1022], ["N", "1a", 1.0375, 0.1703, 0.6477], ["N", "1a", 0.8549, 0.8223, 0.3395], ["O", "1a", 0.2129, 0.1447, 0.7421], ["O", "1a", -0.0172, 0.9412, 0.318], ["O", "1a", 0.1863, 0.7429, 0.7988], ["O", "1a", 0.1394, 0.3939, 0.1358], ["O", "1a", 0.4405, 0.7412, 0.9713], ["O", "1a", 0.3791, 0.1022, 0.0553], ["O", "1a", 0.5936, 0.5084, 0.7886], ["O", "1a", 0.609, 0.2635, 0.1153], ["O", "1a", 0.8177, 1.116, 0.7134], ["O", "1a", 0.772, 0.8037, 0.2084], ["O", "1a", 0.8125, 0.7253, 0.4778], ["O", "1a", 1.0985, 0.2496, 0.4979]], "relaxed_in": "r²SCAN", "starting_structure": "a guess, made by putting other elements into another crystal's structure, and relaxing or resizing it with learned potentials"}, "values": {"sites": {"Tl1": {"Vzz_1e21_V_per_m2": 23.9, "asymmetry": 0.12}, "Tl2": {"Vzz_1e21_V_per_m2": -7.17, "asymmetry": 0.29}, "N1": {"Vzz_1e21_V_per_m2": 0.63, "asymmetry": 0.42, "Vzz_axis": "at 89° to its shortest bond (to O)", "isotope": "14N", "quadrupole_coupling_size_MHz": 0.311, "highest_NQR_line_MHz": 0.266}, "N2": {"Vzz_1e21_V_per_m2": 1.1, "asymmetry": 0.47, "Vzz_axis": "at 78° to its shortest bond (to O)", "isotope": "14N", "quadrupole_coupling_size_MHz": 0.546, "highest_NQR_line_MHz": 0.474}, "N3": {"Vzz_1e21_V_per_m2": 0.83, "asymmetry": 0.14, "Vzz_axis": "towards a neighbouring O", "isotope": "14N", "quadrupole_coupling_size_MHz": 0.411, "highest_NQR_line_MHz": 0.323}, "N4": {"Vzz_1e21_V_per_m2": 0.59, "asymmetry": 0.24, "Vzz_axis": "at 77° to its shortest bond (to O)", "isotope": "14N", "quadrupole_coupling_size_MHz": 0.293, "highest_NQR_line_MHz": 0.237}, "O1": {"Vzz_1e21_V_per_m2": 21.4, "asymmetry": 0.11, "isotope": "17O", "quadrupole_coupling_size_MHz": 13.2, "highest_NQR_line_MHz": 3.97}, "O2": {"Vzz_1e21_V_per_m2": 21.1, "asymmetry": 0.58, "isotope": "17O", "quadrupole_coupling_size_MHz": 13.1, "highest_NQR_line_MHz": 3.7}, "O3": {"Vzz_1e21_V_per_m2": 21.4, "asymmetry": 0.39, "isotope": "17O", "quadrupole_coupling_size_MHz": 13.3, "highest_NQR_line_MHz": 3.87}, "O4": {"Vzz_1e21_V_per_m2": -21.2, "asymmetry": 0.88, "isotope": "17O", "quadrupole_coupling_size_MHz": 13.1, "highest_NQR_line_MHz": 3.54}, "O5": {"Vzz_1e21_V_per_m2": 21.3, "asymmetry": 0.4, "isotope": "17O", "quadrupole_coupling_size_MHz": 13.2, "highest_NQR_line_MHz": 3.83}, "O6": {"Vzz_1e21_V_per_m2": 21.2, "asymmetry": 0.59, "isotope": "17O", "quadrupole_coupling_size_MHz": 13.1, "highest_NQR_line_MHz": 3.7}, "O7": {"Vzz_1e21_V_per_m2": -20.8, "asymmetry": 0.96, "isotope": "17O", "quadrupole_coupling_size_MHz": 12.9, "highest_NQR_line_MHz": 3.43}, "O8": {"Vzz_1e21_V_per_m2": 21.7, "asymmetry": 0.19, "isotope": "17O", "quadrupole_coupling_size_MHz": 13.4, "highest_NQR_line_MHz": 4.0}, "O9": {"Vzz_1e21_V_per_m2": 20.3, "asymmetry": 0.87, "isotope": "17O", "quadrupole_coupling_size_MHz": 12.6, "highest_NQR_line_MHz": 3.4}, "O10": {"Vzz_1e21_V_per_m2": 21.4, "asymmetry": 0.3, "isotope": "17O", "quadrupole_coupling_size_MHz": 13.2, "highest_NQR_line_MHz": 3.9}, "O11": {"Vzz_1e21_V_per_m2": -20.9, "asymmetry": 0.98, "isotope": "17O", "quadrupole_coupling_size_MHz": 13.0, "highest_NQR_line_MHz": 3.44}, "O12": {"Vzz_1e21_V_per_m2": 21.0, "asymmetry": 0.91, "isotope": "17O", "quadrupole_coupling_size_MHz": 13.0, "highest_NQR_line_MHz": 3.49}}}, "ground_state": {"method": "r²SCAN", "program": "dft", "energy_above_hull_meV_per_atom": 0, "magnetic_order": "none"}, "notes_on_the_results": {"notes": ["By Löwdin's projections, N1's p orbital along the axis of Vzz holds 0.98 electrons, and the two across it 1.07 each on average; N2's p orbital along the axis of Vzz holds 0.98 electrons, and the two across it 1.06 each on average; N3's p orbital along the axis of Vzz holds 0.98 electrons, and the two across it 1.07 each on average. These counts move charge from anions to cations, so they compare only between sites with like neighbours, and to about 0.03 electron. In our tests an imbalance of under 0.2 electron followed the gradient poorly.", "Where the asymmetry is near 1, Vzz's sign and axis say little.", "The remaining notes are on the crystal's structure and ground state.", "The crystal's relaxation moved far from the starting structure."]}, "run_times": {"this_property": ["r²SCAN single point with electric field gradients (18 atoms, 168 k-points): 18 s on 16 vCPUs (Intel Xeon).", "r²SCAN single point (18 atoms, 168 k-points): 20 s on 16 vCPUs (AMD EPYC).", "Together these used 10 vCPU-minutes."]}}